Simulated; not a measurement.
{"formula": "SrMoO4", "space_group": "P2_1/c", "property": "refractive index and optical absorption", "method": {"name": "r²SCAN by independent particles, moved to HSE06's gap, without excitons, local fields, phonons or spin–orbit coupling", "program": "dft", "known_error": "In our tests on 54 crystals with direct gaps over 1.2 eV, it missed the refractive index measured below the gap by 3% on average, while Abbe numbers were about a quarter too high, and absorption near the edge was often only half the measured."}, "notes": ["The onsets share the error of HSE06's gap. In our tests on 35 oxides of early transition metals to which it gave over 4 eV, HSE06's gap was always wider than the measured one, mostly an edge of absorption, by 1.0 eV on average.", "Coordinates of k are in the reciprocal axes of the conventional cell.", "The remaining notes are on the crystal's structure and ground state.", "In a wide-gap oxide of Ti, V, Nb, Ta, Mo or W, the gap in r²SCAN is typically 0 to 15% below the measured edge of absorption, by our tests."], "values": {"refractive_index_at_long_wavelengths": 1.92, "electronic_permittivity": 3.69, "refractive_index_at_589_nm": 1.96, "refractive_index_at_589_nm_by_polarisation": {"along b": 1.93, "nearly perpendicular to the ab plane": 1.94, "at 7° from a": 2.02}, "birefringence_at_long_wavelengths": 0.08, "birefringence_at_589_nm": 0.087, "abbe_number": 34, "onset_of_direct_absorption_at_1_per_μm_eV": 5.79, "onset_above_band_gap_eV": 0.04, "onset_of_direct_absorption_at_10_per_μm_eV": 5.9, "direct_absorption_at_589_nm_per_μm": 0, "efficiency_of_an_ideal_solar_cell_0.5_μm_thick_by_direct_absorption_percent": 0.0}, "measured": ["Measured on SrMoO4 (I41/a): refractive index 1.91 (at 589 nm).", "Measured on SrMoO4 (I41/a): refractive index 1.921 (at 589 nm, in the basal plane).", "Measured on SrMoO4 (scheelite, I41/a): refractive index 1.94 (single crystal)."], "structure": {"cell": {"a": 7.088, "b": 7.521, "c": 8.726, "beta": 126.66}, "sites": [["Sr", "4e", 0.1727, 0.1522, 0.2731], ["Mo", "4e", 0.3152, 0.6653, 0.1965], ["O", "4e", 0.1239, 0.6498, 0.6116], ["O", "4e", 0.1845, 0.0025, 0.7486], ["O", "4e", 0.3373, 0.6043, 0.0128], ["O", "4e", 0.392, 0.2188, 0.113]], "relaxed_in": "r²SCAN", "starting_structure": "a guess, made by putting other elements into another crystal's structure, and relaxing or resizing it with learned potentials"}, "ground_state": {"method": "r²SCAN", "program": "dft", "energy_above_hull_meV_per_atom": 53, "magnetic_order": "none"}, "notes_on_the_results": {"notes": ["Every transition is moved up by 1.10 eV, which makes the least direct gap 5.79 eV, as in HSE06. The band gap in HSE06 is 5.75 eV, and without phonons nothing is absorbed between the two.", "The transition across r²SCAN's least direct gap, at a point near k = (0.09, 0.28, 0.21), is weak: its Kane energy 2|p|²/m is 0.08 eV, as a mean over polarisations. The first transition at that point whose mean Kane energy is 1 eV or more lies 0.41 eV higher.", "The polarisations' onsets lie close together: their spread, from where one reaches 1 per μm to where all do, is 0.01 eV.", "Up to 13 eV, the mean ε₂, smoothed, has peaks of 7.3 at 6.4 eV, 6.4 at 9.2 eV and 4.6 at 11.1 eV.", "The remaining notes are on the crystal's structure and ground state.", "The crystal lies 53 meV per atom above another structure of this formula, one from the Materials Project in space group I4_1/a."]}, "run_times": {"this_property": ["HSE06 single point with band energies (24 atoms, 20 k-points, bands at 10 k-points): 37 s on 16 vCPUs (AMD EPYC).", "r²SCAN single point with independent-particle optics, 2 runs (24 atoms, 40 k-points): 58 s (1 k-point for the optics, 88 empty bands) and 16 min (118 empty bands) on 4 vCPUs (Intel Xeon).", "Together these used 78 vCPU-minutes."]}}